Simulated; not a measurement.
{"formula": "Tl2CaThSe4", "space_group": "P2/m", "property": "band gap", "method": {"name": "HSE06, without phonons or spin–orbit coupling, but for the values that name the coupling", "program": "dft", "known_error": "In our tests on 150 semiconductors to which it gave 1 to 4 eV, HSE06 missed the measured gap by 0.3 eV on average, and was up to about 1 eV too narrow in ionic ones."}, "notes": ["The change that spin–orbit coupling makes to the gap is from HSE06 made self-consistent with it.", "Coordinates of k are in the reciprocal axes of the conventional cell."], "structure": {"cell": {"a": 7.322, "b": 4.299, "c": 8.056, "beta": 107.86}, "sites": [["Tl", "1a", 0, 0, 0], ["Tl", "1e", 0.5, 0.5, 0], ["Ca", "1f", 0, 0.5, 0.5], ["Th", "1g", 0.5, 0, 0.5], ["Se", "2m", 0.2444, 0, 0.7089], ["Se", "2n", 0.2683, 0.5, 0.2885]], "relaxed_in": "r²SCAN+rVV10", "starting_structure": "a calculated one from the Alexandria database"}, "values": {"band_gap_eV": 1.85, "gap_type": "indirect", "valence_top_at": "zone-boundary point k = (0, 0, 0.5)", "conduction_bottom_at": "Γ", "least_direct_gap_eV": 1.92, "least_direct_gap_at": "zone-boundary point k = (0, 0, 0.5)", "band_gap_with_spin_orbit_eV": 1.83, "least_direct_gap_with_spin_orbit_eV": 1.88}, "ground_state": {"method": "r²SCAN+rVV10", "program": "dft", "energy_above_hull_meV_per_atom": 18, "band_gap_eV": 1.65, "band_gap_with_spin_orbit_eV": 1.51, "magnetic_order": "none"}, "run_times": {"this_property": ["HSE06 single point with band energies, 2 runs (8 atoms): 9 s (16 k-points, bands at 2 k-points) and 26 s (48 k-points, bands at 5 k-points) on 16 vCPUs (Intel Xeon).", "HSE06+SOC single point with band energies (8 atoms, 16 k-points, bands at 2 k-points): 2.5 min on 16 vCPUs (Intel Xeon).", "Together these used 49 vCPU-minutes."]}}